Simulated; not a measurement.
{"formula": "BaZr3Se6", "space_group": "P2_1/m", "property": "Bader charges", "method": {"name": "r²SCAN+rVV10, with Bader's analysis of the density", "program": "our DFT code", "known_error": "In our tests on over 100 crystals, our DFT code's and VASP's mean charges of an element differed by 0.01 e in the median, and by about 0.3 e at most, in perchlorates, where our DFT code's match a calculation with all the electrons."}, "notes": ["Sites are numbered by element in the order of the structure's list, and are given only where an element's atoms differ by 0.05 e or more.", "A Bader charge is not an oxidation state: in a salt it's usually smaller, and in an alloy it also counts how the atoms share the space.", "Our own script averages the atoms' charges, and gives any maximum of the density on a bond between two like atoms of a non-metal or metalloid to those atoms.", "Electrons between the atoms, as in an electride, count as an atom's unless the density has a maximum there."], "structure": {"cell": {"a": 11.708, "b": 3.862, "c": 11.993, "beta": 109.23}, "sites": [["Ba", "2e", 0.107, 0.25, 0.3641], ["Zr", "2e", 0.1639, 0.25, 0.0376], ["Zr", "2e", 0.5185, 0.25, 0.6249], ["Zr", "2e", 0.7076, 0.25, 0.2791], ["Se", "2e", 0.1182, 0.25, 0.6384], ["Se", "2e", 0.329, 0.25, 0.2498], ["Se", "2e", 0.4466, 0.25, 0.8202], ["Se", "2e", 0.6549, 0.25, 0.4787], ["Se", "2e", 0.7561, 0.25, 0.0667], ["Se", "2e", 0.9428, 0.25, 0.8658]], "relaxed_in": "r²SCAN+rVV10", "starting_structure": "a calculated one from the Alexandria database"}, "values": {"mean_charges_e": {"Ba": 1.41, "Zr": 1.88, "Se": -1.18}, "charges_of_unlike_sites_e": {"Zr1": 2.0, "Zr2": 1.68, "Zr3": 1.96, "Se1": -1.25, "Se2": -1.15, "Se3": -1.02, "Se4": -1.39, "Se5": -1.06, "Se6": -1.19}, "mean_basin_volumes_Å3": {"Ba": 25.8, "Zr": 14.2, "Se": 31.2}}, "ground_state": {"method": "r²SCAN+rVV10", "program": "our DFT code", "energy_above_hull_meV_per_atom": 68, "magnetic_order": "none"}, "run_times": {"this_property": ["Our DFT code, r²SCAN+rVV10 single point with Bader charges (20 atoms, 192 k-points): 65 s on 16 vCPUs (Intel Xeon)."]}}